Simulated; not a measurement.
{"formula": "PdTe2", "space_group": "P-3m1", "property": "a calculation that gave no result", "of": "the paramagnet's gap, local moment and mass enhancement, from its frontier d bands alone", "method": {"name": "DMFT on the frontier bands, starting from the crystal as relaxed in r²SCAN+rVV10", "program": "Quantum ESPRESSO 7.5", "settings": {"bands": "r2scan", "kelvin": 600}, "in_general": "Dynamical mean-field theory, by quantum Monte Carlo without magnetic order, on only the r²SCAN d bands at the Fermi level, which must stand apart. U and J come from the constrained RPA, raised by 15% (PBEsol's by 30%) where only some d orbitals count. Only density–density terms are kept. Correlations between atoms, spin–orbit coupling and other bands, which may narrow a gap, are left out. Quantum ESPRESSO gives the bands, our DFT code U and J, w2dynamics the impurity's solution, and TRIQS the lattice sums. Our own scripts choose the bands, run the loop, fit the self-energy, and derive gaps, masses and γ."}, "notes": ["Its times may leave out other runs that it had begun."], "structure": {"cell": {"a": 4.052, "c": 5.161}, "sites": [["Pd", "1a", 0, 0, 0], ["Te", "2d", "1/3", "2/3", 0.2658]], "relaxed_in": "r²SCAN+rVV10", "starting_structure": "a measured one from the Crystallography Open Database"}, "notes_on_the_results": {"notes": ["In r²SCAN without spin, other bands cross Pd's d bands or pass the Fermi level beside them, and this tool doesn't disentangle bands, so neither some of the d orbitals nor all five can be treated alone. Its states at the Fermi level are mostly of two d orbitals. Bands from beneath, with little of Pd's d character, cross or mix with their bands in 63% of the zone, about 0.8 eV below the Fermi level. Bands from above, with little of Pd's d character, cross or mix with their bands in 42% of the zone, near the Fermi level."]}, "run_times": {"this_calculation": ["Quantum ESPRESSO, r²SCAN ground state and orbital-projected bands (3 atoms): 82 s on 16 vCPUs (AMD EPYC)."]}}